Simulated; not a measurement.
{"formula": "Ca3Mg8Zn3", "space_group": "Immm", "property": "relaxed structure and formation energy", "method": {"name": "r²SCAN", "program": "dft", "known_error": "On alloys and other crystals with few anions or none in our tests, it missed measured formation enthalpies by 0.05 eV per atom and volumes by 1.5% on average. Its competing phases and elements may have used any of our builds. Put on one zero, their energies agreed within 0.13 meV per atom in nine of ten, but about one magnetic run in fifty ended in another state."}, "notes": ["A learned potential took the relaxation's first steps, and DFT finished it. No distortion of lower symmetry was looked for, except any that an order of spins or orbitals brings, so the crystal may be unstable against one.", "The hull is built from a list of measured and predicted phases of these elements, in the same method. Most of those were relaxed by a learned potential and then loosely by DFT, which in a few left the potential's cell as it was.", "The states at the Fermi level are averaged over about 0.1 eV.", "A label such as Ca1 counts that element's sites, in the structure's order.", "The formation energy is relative to fcc Ca, hcp Mg and hcp Zn.", "Our list of phases has no other structure of this formula, so none was compared."], "structure": {"cell": {"a": 4.834, "b": 10.836, "c": 12.981}, "sites": [["Ca", "2a", 0, 0, 0], ["Ca", "4i", 0, 0, 0.2957], ["Mg", "8l", 0, 0.2952, 0.1233], ["Mg", "8l", 0, 0.357, 0.3616], ["Zn", "2d", 0.5, 0, 0.5], ["Zn", "4h", 0, 0.1526, 0.5]], "relaxed_in": "r²SCAN", "before_relaxation": {"source": "a calculated one from the Alexandria database", "space_group": "Immm", "cell": {"a": 4.981, "b": 10.673, "c": 12.964}, "sites": [["Ca", "2a", 0, 0, 0], ["Ca", "4i", 0, 0, 0.2893], ["Mg", "8l", 0, 0.2937, 0.1278], ["Mg", "8l", 0, 0.356, 0.3663], ["Zn", "2d", 0.5, 0, 0.5], ["Zn", "4h", 0, 0.1413, 0.5]]}}, "values": {"formation_energy_eV_per_atom": -0.048, "energy_above_hull_meV_per_atom": 103, "cohesive_energy_eV_per_atom": 1.79, "band_gap_eV": 0.0, "states_at_fermi_level_per_eV_per_atom": 0.54, "unenhanced_sommerfeld_coefficient_mJ_per_K2_per_mol_of_atoms": 1.28, "density_g_per_cm3": 2.5, "volume_Å3_per_atom": 24.28, "magnetic_order": "none", "dimensions_of_bonding": 3, "is_polar": false, "nearest_neighbours_Å": {"Mg–Zn": 2.74, "Ca–Zn": 3.13, "Ca–Mg": 3.39}, "neighbours": {"Ca1": "12 Mg (8 at 3.39 and 4 at 3.58 Å) and 2 Ca at 3.84 Å", "Ca2": "4 Zn (2 at 3.13 and 2 at 3.59 Å), 12 Mg at 3.45 to 3.96 Å and 1 Ca at 3.84 Å", "Mg1": "3 Zn (1 at 2.74 and 2 at 2.95 Å), 4 Mg (2 at 2.93, 1 at 3.16 and 1 at 3.20 Å) and 4 Ca (2 at 3.45, 1 at 3.58 and 1 at 3.90 Å)", "Mg2": "1 Zn at 2.85 Å, 5 Mg (4 at 2.93 to 3.16 and 1 at 3.59 Å) and 4 Ca (2 at 3.39 and 2 at 3.52 Å)", "Zn1": "4 Mg at 2.74 Å, 4 Zn at 2.93 Å and 4 Ca at 3.59 Å", "Zn2": "6 Mg (2 at 2.85 and 4 at 2.95 Å), 3 Zn (2 at 2.93 and 1 at 3.31 Å) and 2 Ca at 3.13 Å"}, "lowest_mixture_of_other_formulas": [{"formula": "CaMg2Zn", "space_group": "Cmcm", "share_of_atoms": 0.857, "formation_energy_eV_per_atom": -0.175, "structure_is_from": "OQMD"}, {"formula": "Mg", "share_of_atoms": 0.143}], "energy_above_that_mixture_meV_per_atom": 103}, "notes_on_the_results": {"notes": ["No moments survive from a start with parallel spins."]}, "run_times": {"relaxation_and_ground_state": ["The learned potential PET-MAD, first guess at the structure, which DFT may not use (14 atoms): 15 s on 4 vCPUs (AMD EPYC).", "r²SCAN single point, 2 runs (14 atoms): 20 s (135 k-points, light settings) and 37 s (45 k-points, spin-polarised) on 4 vCPUs (Intel Xeon).", "r²SCAN single point, 2 runs (14 atoms): 6 s (288 k-points) and 6 s (135 k-points, spin-polarised, light settings) on 16 vCPUs (AMD EPYC).", "r²SCAN relaxation, 2 runs (14 atoms, 5 steps): 8 s (135 k-points) and 14 s (288 k-points) on 16 vCPUs (AMD EPYC).", "r²SCAN single point with band energies (14 atoms, 135 k-points, bands at 114 k-points): 11 s on 16 vCPUs (AMD EPYC).", "Together these used 17 vCPU-minutes."]}}